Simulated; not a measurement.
{"formula": "Mg4PdIn2", "space_group": "Cmmm", "property": "Bader charges", "method": {"name": "r²SCAN, with Bader's analysis of the density", "program": "our DFT code", "known_error": "In our tests on over 100 crystals, our DFT code's and VASP's mean charges of an element differed by 0.01 e in the median, and by about 0.3 e at most, in perchlorates, where our DFT code's match a calculation with all the electrons."}, "notes": ["A Bader charge is not an oxidation state: in a salt it's usually smaller, and in an alloy it also counts how the atoms share the space.", "Our own script averages the atoms' charges, and gives any maximum of the density on a bond between two like atoms of a non-metal or metalloid to those atoms.", "Electrons between the atoms, as in an electride, count as an atom's unless the density has a maximum there."], "values": {"mean_charges_e": {"Mg": 1.45, "Pd": -2.93, "In": -1.44}, "mean_basin_volumes_Å3": {"Mg": 7.7, "Pd": 41.6, "In": 38.3}}, "structure": {"cell": {"a": 7.424, "b": 8.7, "c": 4.611}, "sites": [["Mg", "4e", 0.25, 0.25, 0], ["Mg", "4j", 0, 0.195, 0.5], ["Pd", "2a", 0, 0, 0], ["In", "4h", 0.3053, 0, 0.5]], "relaxed_in": "r²SCAN", "starting_structure": "a calculated one from the Alexandria database"}, "ground_state": {"method": "r²SCAN", "program": "our DFT code", "energy_above_hull_meV_per_atom": 77, "magnetic_order": "none"}, "run_times": {"this_property": ["Our DFT code, r²SCAN single point with Bader charges (7 atoms, 588 k-points): 34 s on 4 vCPUs (Intel Xeon)."]}}